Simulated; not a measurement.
{"formula": "ScMnAsO", "space_group": "P4/nmm", "property": "surface energy and band edges", "of": {"face": "(0 0 1)", "terminations": ["As, with 2 Mn at 1.62 Å beneath it as cut", "Sc, with 2 O at 0.93 Å beneath it as cut"]}, "method": {"name": "r²SCAN on a slab", "program": "dft"}, "notes": ["The cut breaks 27.7 Sc–As (3.19 Å) bonds per nm², for the two new faces together.", "The slab's two sides differ, so its energy and stress are their means, and any pair of numbers is in the order of the terminations.", "The slab is bare and stoichiometric. A learned potential (PET-OMat) chose its cut.", "The remaining notes are on the crystal's structure and ground state.", "r²SCAN can choose the wrong magnetic order, or give one to a crystal that really has none."], "caution": "Some of these results are doubtful; see the notes after them.", "values": {"mean_surface_energy_J_per_m2": null, "ionisation_energy_eV": null, "electron_affinity_eV": null}, "structure": {"origin_choice": 2, "cell": {"a": 3.8, "c": 8.543}, "sites": [["Sc", "2c", 0.25, 0.25, 0.3907], ["Mn", "2a", 0.75, 0.25, 0], ["As", "2c", 0.25, 0.25, 0.8108], ["O", "2b", 0.75, 0.25, 0.5]], "relaxed_in": "r²SCAN", "starting_structure": "a calculated one from the Open Quantum Materials Database", "slab": {"atoms": 24, "thickness_A": 25.6, "surface_cell": {"a": 3.8, "b": 3.8, "gamma": 90.0}}}, "ground_state": {"method": "r²SCAN", "program": "dft", "energy_above_hull_meV_per_atom": 99, "magnetic_order": "antiferromagnetic"}, "notes_on_the_results": {"notes": ["As cut, the slab seems to have an electric field inside, from a polar cut or from charge that passes between its sides, and it wasn't relaxed. Another termination of this face needn't have one. Such a field tilts a slab's levels, and makes its energy depend on its thickness. So its figures are unreliable, and none is given as a value.", "The remaining notes are on the crystal's structure and ground state.", "Without a U, the gap in r²SCAN of a compound with moments on an open d shell can be several times too narrow."], "on_the_method": {"known_error": "None applies, since it gives no value."}}, "run_times": {"this_property": ["The learned potential PET-OMat, first guess at the structure, which DFT may not use (8 atoms): 8 s on 4 vCPUs (AMD EPYC).", "The learned potential PET-OMat, screening and relaxations of candidate slabs, 4 runs (at most 96 atoms): from 24 s (1 face) to 3.7 min (12 faces) on 16 vCPUs, summing to 5.9 min.", "r²SCAN single point, 13 runs (spin-polarised): from 25 s (16 atoms, 144 k-points) to 21 min (96 atoms, 40 k-points, cell with vacuum) on 16 vCPUs (Intel Xeon), summing to 45 min.", "r²SCAN single point, 3 runs (8 atoms, spin-polarised): from 33 s (256 k-points) to 55 s (240 k-points) on 4 vCPUs (Intel Xeon), summing to 2.3 min.", "r²SCAN relaxation in a fixed cell, 6 runs (spin-polarised, cell with vacuum): from 92 s (64 atoms, 6 k-points, 7 steps) to 4.8 min (96 atoms, 6 k-points, 6 steps) on 16 vCPUs, summing to 17 min.", "r²SCAN relaxation in a fixed cell (96 atoms, 20 k-points, spin-polarised, cell with vacuum, 6 steps): 14 min on 32 vCPUs (Intel Xeon).", "HSE06 single point, 4 runs (spin-polarised): from 19 s (8 atoms, 64 k-points) to 8.8 min (64 atoms, 6 k-points, cell with vacuum) on 16 vCPUs, summing to 13 min.", "PBEsol+U single point (8 atoms, 18 k-points, spin-polarised): 8 s on 4 vCPUs (AMD EPYC).", "r²SCAN single point with band energies, 2 runs (8 atoms, bands at 1 k-point, spin-polarised): 17 s (64 k-points) and 23 s (144 k-points) on 4 vCPUs (Intel Xeon).", "Together these used 29 vCPU-hours.", "These runs were for 4 cuts of its faces together."]}}